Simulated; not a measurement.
{"formula": "K2Na(NH2)3", "space_group": "P4_2/m", "property": "surface energy and band edges", "of": {"face": "(1 1 2)", "termination": "2 H (out of NH4), with half a plane of K at 0.30 Å, NH2 (out of NH4) at 0.57 Å and N at 0.74 Å beneath it as cut"}, "method": {"name": "r²SCAN on a slab, with HSE06 for the band edges that are marked so", "program": "dft", "known_error": "In our tests on ten faces, ionisation energies were on average 0.4 eV off in HSE06 and 0.8 in r²SCAN, and up to 1.1 and 1.7 too low (MgO), and seven faces' affinities 0.3 and 0.4 eV off on average, and up to 0.9 and 1.2; the surface energy is untested."}, "notes": ["The band edges are the crystal's own, and leave out the face's states in the gap.", "The cut isn't flat, but goes round some atoms.", "The slab is bare and stoichiometric. A learned potential (PET-OMat) chose its cut and starting positions, from which r²SCAN relaxed it, with its middle held. A reconstruction may have been missed.", "The remaining notes are on the crystal's structure and ground state.", "The gap in r²SCAN is typically 20 to 30% too narrow, by our tests."], "values": {"surface_energy_J_per_m2": 0.2, "ionisation_energy_eV": 3.76, "electron_affinity_eV": 1.14, "ionisation_energy_hse06_eV": 4.39, "electron_affinity_hse06_eV": 0.88, "gap_at_face_eV": 2.48, "filled_surface_states_above_valence_top_eV": 0.14, "tensile_surface_stress_averaged_over_directions_N_per_m": 0.0, "outer_atoms_move_out_from_slab_middle_A": {"H": {"least": -0.11, "greatest": 0.16}}}, "structure": {"cell": {"a": 6.995, "c": 12.298}, "sites": [["K", "2a", 0, 0, 0], ["K", "2f", 0.5, 0.5, 0.25], ["K", "4i", 0, 0.5, 0.152], ["Na", "4j", 0.3647, 0.3287, 0], ["N", "4j", 0.2749, 0.6599, 0], ["N", "8k", 0.1894, 0.7324, 0.3356], ["H", "8k", 0.0611, 0.668, 0.3521], ["H", "8k", 0.1512, 0.8344, 0.2802], ["H", "8k", 0.2501, 0.2927, 0.4351]], "relaxed_in": "r²SCAN", "starting_structure": "a measured one from the Crystallography Open Database", "slab": {"atoms": 240, "thickness_A": 19.3, "surface_cell": {"a": 9.89, "b": 15.78, "gamma": 90.0}}}, "ground_state": {"method": "r²SCAN", "program": "dft", "energy_above_hull_meV_per_atom": 0, "magnetic_order": "none"}, "notes_on_the_results": {"notes": ["The cut breaks 7.7 K–N (2.87 to 3.06 Å) and 1.3 Na–N (2.34 Å) bonds per nm², besides 3.8 K–N (3.08 to 3.63 Å) contacts, for the two new faces together."]}, "run_times": {"this_property": ["The learned potential PET-OMat, first guess at the structure, which DFT may not use (48 atoms): 16 s on 4 vCPUs (Intel Xeon).", "The learned potential PET-OMat, screening and relaxations of candidate slabs, 5 runs: from 5.3 min (at most 128 atoms, 1 face) to 30 min (at most 200 atoms, 10 faces) on 16 vCPUs (AMD EPYC), summing to 58 min.", "r²SCAN relaxation in a fixed cell, 10 runs (cell with vacuum): from 41 s (96 atoms, 6 k-points, 7 steps) to 2.7 min (240 atoms, 4 k-points, 6 steps) on 16 vCPUs (AMD EPYC), summing to 14 min.", "r²SCAN single point, 26 runs: from 11 s (96 atoms, 2 k-points, cell with vacuum) to 4.1 min (144 atoms, 32 k-points, cell with vacuum) on 16 vCPUs (AMD EPYC), summing to 21 min.", "r²SCAN single point, 3 runs (48 atoms): from 15 s (18 k-points) to 22 s (24 k-points) on 4 vCPUs (AMD EPYC), summing to 55 s.", "r²SCAN single point with band energies, 5 runs (6 k-points, cell with vacuum): from 65 s (144 atoms, bands at 17 k-points) to 3.8 min (240 atoms, bands at 14 k-points) on 16 vCPUs (AMD EPYC), summing to 10 min.", "r²SCAN single point with band energies, 2 runs (48 atoms, 18 k-points, bands at 1 k-point): 15 s each on 4 vCPUs (AMD EPYC).", "HSE06 single point with band energies (48 atoms, 18 k-points, bands at 1 k-point): 23 s on 16 vCPUs (AMD EPYC).", "HSE06 single point, 5 runs (2 k-points, cell with vacuum): from 36 s (96 atoms) to 2.2 min (144 atoms) on 16 vCPUs (AMD EPYC), summing to 5.0 min.", "Together these used 29 vCPU-hours.", "These runs were for 7 cuts of its faces together."]}}